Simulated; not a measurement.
{"material": "Fm-3m TiN(100) on Fm-3m VN(100)", "family": "joints between two conductors", "design": {"substrate": "VN", "film": "TiN", "fit": 1}, "method": "One abrupt interface between two stoichiometric slabs in vacuum, at 0 K, with the film strained to the substrate. Indices are on the axes of each space group's standard setting. Each crystal was relaxed beforehand in r²SCAN+rVV10 in VASP. The learned potential PET-MAD ranked its faces and endings, and with D3 chose the arrangement, and but for magnetic metals and some other magnets set the film's thinning and inner displacements and each slab's far face, which DFT holds as they are. r²SCAN+rVV10 in our DFT code (PAW, 480 eV, dipole correction) relaxed up to 6 Å on each side of the interface, and the same atoms of each slab alone, for up to three pairs of endings. The values are those of the pair with the highest work of separation less the cost of its two cuts, which is the potential's less what the bare slabs gain in DFT.", "check_against_measurements": {"summary": "The works were compared with published values for 30 pairs. The 6 pairs of solid elements, whose values rest on estimated surface energies, were 0.27 J/m² off (root mean square), but the 24 of a metal on a carbide, nitride or boride, mostly measured as liquid drops and then raised by 28% (the median by which the solid metals' calculated surface energies exceed their liquids' measured surface tensions), were 1.3 J/m² too high on average, and their differences hardly beat predicting none (1.15 against 1.26 J/m²). The work functions of 41 faces, nearly all of elements, were 0.31 eV off, and 0.11 eV too low on average. Works between other compounds, and the distance, are unchecked. About a fifth of the library was added after this comparison: most of its magnets, ordered alloys and semimetals, every crystal of over 24 atoms, and those with Pr, Nd or a noble gas.", "properties": {"work of separation": {"bar": "missed, with an error in a change of 1.18 J/m², against a bar of 0.45 and 1.44 for predicting no change", "least_change_taken_as_resolved": "1.45 J/m²"}, "contact potential": {"bar": "missed, with an error in a change of 0.41 eV, against a bar of 0.30 and 0.82 for predicting no change", "least_change_taken_as_resolved": "0.45 eV"}}}, "warnings": ["VN is taken to have no magnetic order, and so has no spin here, whether or not r²SCAN would give it a moment.", "Nothing tests how far the two crystals would react in time, or whether this interface could be grown. Other faces, endings or oxygen contents can give very different values."], "substrate": {"formula": "VN", "space_group": "Fm-3m", "lattice_lengths_A": [4.099, 4.099, 4.099], "face": "(100)", "cells_in_the_ending": 1, "outer_planes_before_relaxing": "VN, VN at 2.0 Å", "on_the_relaxed_bare_face": "each element's outermost atom lies at a depth of 0.0 Å for N and 0.3 Å for V", "bare_work_function_eV": 3.79}, "film": {"formula": "TiN", "space_group": "Fm-3m", "lattice_lengths_A": [4.233, 4.233, 4.233], "face": "(100)", "cells_in_the_ending": 1, "outer_planes_before_relaxing": "TiN, TiN at 2.1 Å", "on_the_relaxed_bare_face": "each element's outermost atom lies at a depth of 0.0 Å for N and 0.2 Å for Ti", "note": "The lattice lengths are the unstrained crystal's, and the bare levels the strained film's.", "bare_work_function_eV": 2.82}, "fit": "1 cell of TiN(100) on 1 of VN(100), with [01-1] along [011], in 8.4 Å² and 24 atoms; the film is strained by −3.1% and −3.1% in the plane and +1.2% along its normal", "values": {"work_of_separation_J_per_m2": 3.04, "shortest_distance_across_A": 2.03, "contact_potential_eV": -0.97}, "standard_errors": {}, "definitions": {"work_of_separation_J_per_m2": "The energy to part the interface into two relaxed slabs, with the film still strained.", "shortest_distance_across_A": "The shortest distance between an atom of the substrate and one of the film.", "contact_potential_eV": "The film's work function less the substrate's, on the bare faces that join."}, "search": ["the learned potential PET-MAD, with D3's dispersion, relaxed 32 placings, and has a work of separation of 3.17 J/m² for this one", "VN ends, before relaxing and in one cell of its face, in VN, VN at 2.0 Å", "TiN ends, before relaxing and in one cell of its face, in TiN, TiN at 2.1 Å"], "other_endings": [], "bonding": "shortest distance across 2.03 Å (Ti–N, the film's atom first); contacts within 1.17 times their covalent radii and 0.7 Å of both atoms' shortest: Ti–N 11.9 per nm² at 2.03 Å, N–V 11.9 per nm² at 2.21 Å", "structure": {"cell_A": [[2.899, 0.0, 0.0], [0.0, 2.899, 0.0], [0.0, 0.0, 38.4]], "symbols": "V N V N V N V N V N V N Ti N Ti N Ti N Ti N Ti N Ti N", "substrate_atoms": 12, "positions_from_the_learned_potential_A": [[1.45, 1.45, 7.87], [0.0, 0.0, 7.62], [0.0, 2.9, 9.68], [1.45, 1.45, 9.79], [1.45, 1.45, 11.82], [0.0, 0.0, 11.82], [0.0, 2.59, 13.76], [1.45, 1.19, 13.87], [1.45, 1.31, 15.96], [0.0, 2.72, 15.84], [2.89, 2.45, 17.86], [1.44, 1.03, 17.95], [2.89, 2.5, 30.56], [1.44, 1.05, 30.78], [1.44, 1.05, 28.52], [2.89, 2.5, 28.54], [2.89, 2.5, 26.42], [1.44, 1.05, 26.39], [1.44, 1.05, 24.25], [2.89, 2.49, 24.29], [2.89, 2.5, 22.16], [1.44, 1.05, 22.13], [1.44, 1.06, 20.03], [2.89, 2.5, 20.0]], "relaxed_positions_A": [[1.45, 1.45, 7.87], [0.0, 0.0, 7.62], [0.0, 2.9, 9.68], [1.45, 1.45, 9.79], [1.45, 1.45, 11.82], [0.0, 0.0, 11.82], [-0.0, 2.75, 13.8], [1.45, 1.35, 13.89], [1.46, 1.49, 16.02], [0.01, 2.88, 15.85], [2.87, 2.55, 17.85], [1.43, 1.14, 17.99], [2.88, 2.58, 30.62], [1.44, 1.13, 30.84], [1.43, 1.13, 28.58], [2.88, 2.58, 28.61], [2.88, 2.58, 26.49], [1.44, 1.13, 26.46], [1.44, 1.13, 24.31], [2.88, 2.58, 24.36], [2.88, 2.58, 22.24], [1.43, 1.13, 22.16], [1.43, 1.15, 20.02], [2.88, 2.59, 20.06]], "largest_force_eV_per_A": 0.066}, "run_times": ["structure search with the learned potential PET-MAD and D3 (24 atoms): 69 s on 16 vCPUs (AMD EPYC).", "r²SCAN+rVV10 relaxation of a slab in our DFT code, 3 runs (12 to 24 atoms): 24 to 76 s each on 16 vCPUs (AMD EPYC, Intel Xeon).", "r²SCAN+rVV10 single point of a slab in our DFT code, 3 runs (12 to 24 atoms): 10 to 48 s each on 16 vCPUs (AMD EPYC)."]}